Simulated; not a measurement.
{"formula": "La5O2NS4", "space_group": "C2/m", "property": "Seebeck coefficient against doping and temperature", "of": {"carriers": "holes"}, "method": {"name": "Boltzmann equation at a constant relaxation time, on HSE06's bands with spin–orbit coupling, as our own script fitted them to its levels and r²SCAN's", "program": "The DFT code and BoltzTraP2 26.3.1", "known_error": "In our only tests with gaps over 1 eV in r²SCAN, on three oxides and TiCoSb, whose gaps reach 2.2 eV, it fell short of all 14 measured coefficients, typically by a third. Our checks add no k-points between the lines that a note describes, so a value can occasionally be off by several times what they show, above all where many bands cross near an edge, as in a supercell."}, "notes": ["Each mass is that of one parabolic band with as many holes and the same conductivity or Seebeck coefficient.", "While one sign of carrier conducts, the coefficient depends on how the relaxation time changes with energy, and not on its length. The second set of values has scattering in proportion to the density of states, which in doped crystals missed measurements by more, nearly always falling short, and sometimes had the wrong sign.", "The highest power factor is sought among the dopings of 10¹⁷ to 10²¹ per cm³ that give the coefficient the carriers' own sign, and leave the Fermi level within 0.5 eV of the gap.", "Doping only moves the Fermi level in the static crystal's bands, which is crude at 10²¹ per cm³. Phonon drag and polarons are left out, and whether the crystal can be so doped or so heated isn't calculated.", "The remaining notes are on the crystal's structure and ground state.", "The gap in r²SCAN is typically 20 to 30% too narrow, by our tests."], "caution": "Some of these results are doubtful; see the notes after them.", "structure": {"cell": {"a": 15.785, "b": 4.097, "c": 16.789, "beta": 101.03}, "sites": [["La", "4i", 0.0165, 0, 0.1673], ["La", "4i", 0.0777, 0, 0.5933], ["La", "4i", 0.2666, 0, 0.2064], ["La", "4i", 0.3591, 0, 0.5859], ["La", "4i", 0.3756, 0, 0.9755], ["O", "4i", 0.138, 0, 0.0964], ["O", "4i", 0.4966, 0, 0.0857], ["N", "4i", 0.0728, 0, 0.4504], ["S", "4i", 0.1786, 0, 0.9005], ["S", "4i", 0.2869, 0, 0.4057], ["S", "4i", 0.3426, 0, 0.7567], ["S", "4i", 0.453, 0, 0.2835]], "relaxed_in": "r²SCAN", "starting_structure": "a calculated one from the Materials Project"}, "values": {"net_doping_per_cm3": [1e+18, 1e+19, 1e+20, 1e+21], "seebeck_coefficient_microvolt_per_K": {"300 K": [614, 416, 214, 7], "600 K": [645, 446, 244, 18], "900 K": [660, 462, 260, 44]}, "seebeck_coefficient_with_scattering_by_density_of_states_microvolt_per_K": {"300 K": [653, 454, 252, 12], "600 K": [676, 478, 275, 19], "900 K": [680, 482, 279, 33]}, "seebeck_coefficient_by_axis_microvolt_per_K": {"best conducting": {"300 K": [617, 418, 216, 6], "600 K": [646, 447, 245, 15], "900 K": [659, 460, 259, 34]}, "second": {"300 K": [554, 355, 153, null], "600 K": [608, 409, 212, 129], "900 K": [700, 503, 314, 260]}, "third": {"300 K": [null, null, null, null], "600 K": [null, null, null, null], "900 K": [null, null, null, null]}}, "conductivity_over_relaxation_time_1e18_per_ohm_m_s": {"300 K": [0.013, 0.13, 1.3, 10], "600 K": [0.012, 0.12, 1.2, 9.1], "900 K": [0.011, 0.11, 1.1, 8.0]}, "conductivity_over_relaxation_time_by_axis_1e18_per_ohm_m_s": {"best conducting": {"300 K": [0.037, 0.37, 3.7, 29], "600 K": [0.035, 0.35, 3.5, 27], "900 K": [0.032, 0.32, 3.2, 23]}, "second": {"300 K": [0.0017, 0.017, 0.14, null], "600 K": [0.0011, 0.011, 0.096, 0.68], "900 K": [0.00094, 0.0094, 0.091, 1.1]}, "third": {"300 K": [null, null, null, null], "600 K": [null, null, null, null], "900 K": [null, null, null, null]}}, "fermi_level_below_the_valence_band_top_eV": {"300 K": [-0.14, -0.08, -0.01, 0.21], "600 K": [-0.31, -0.19, -0.06, 0.2], "900 K": [-0.48, -0.3, -0.11, 0.18]}, "conductivity_mass_in_electron_masses": {"300 K": [2.2, 2.2, 2.2, 2.8], "600 K": [2.3, 2.3, 2.3, 3.1], "900 K": [2.5, 2.5, 2.6, 3.5]}, "seebeck_mass_in_electron_masses": {"300 K": [2.5, 2.5, 2.3, null], "600 K": [1.6, 1.6, 1.5, 0.3], "900 K": [1.2, 1.2, 1.1, 0.49]}, "highest_power_factor_over_relaxation_time_1e10_W_per_m_K2_s": {"300 K": 6.0, "600 K": 7.8, "900 K": 8.4}, "doping_at_that_power_factor_per_cm3": {"300 K": 1e+20, "600 K": 2e+20, "900 K": 2e+20}, "seebeck_coefficient_at_that_power_factor_microvolt_per_K": {"300 K": 186, "600 K": 188, "900 K": 194}, "gap_of_these_bands_eV": 2.27}, "ground_state": {"method": "r²SCAN", "program": "dft", "energy_above_hull_meV_per_atom": 3, "magnetic_order": "none"}, "notes_on_the_results": {"notes": ["The bands are r²SCAN's, corrected by a fit to HSE06's own levels at 36 k-points. Near the edges the fit misses a point that is left out of it by about 4 meV, on average.", "The bands have a gap of 2.27 eV, against a gap of 1.70 eV in r²SCAN with spin–orbit coupling. HSE06 places f bands only roughly, so these results would be unreliable if the narrow f bands of La lay near a band edge, which this calculation doesn't tell.", "The sums count the calculated bands' states within 1.2 eV of the band edges, with BoltzTraP2's limit on the Fermi function's argument (fd._FD_XMAX) set to 60. For the second set, our script finds the mean squared velocity at each energy in bins of 0.005 meV, on up to eight randomly shifted k-meshes.", "BoltzTraP2 interpolated the bands from 449 k-points that symmetry leaves distinct, and misses further points near the edges by about 1 meV. The crystal's lattice planes lie up to 16.5 Å apart, so each k-point near a band edge was put on a line of 16 across the zone, at right angles to those planes. As a check, the sums were repeated with lines of half as many, and with a Fourier series that is smoother from one line to the next, each time with other random shifts. That changes the given tables of Seebeck coefficients and conductivities by 5% or less, with a coefficient's size taken as at least 86 μV/K and at most 500. Any that it changes by over 5%, or doesn't give, is null, as is an axis's coefficient wherever its conductivity is. So is any mass or power factor that rests on one, or itself changes by over 10%, or whose best doping isn't settled. The values along an axis are null wherever it conducts under 2% as well as the best, since the fit's errors of a few meV can exceed the bands' own dispersion along it. A Seebeck mass is also null where the coefficient is under 10 μV/K in size.", "The values without an axis are for grains of all orientations side by side. In so low a symmetry the axes are the conductivity's principal ones, which are found anew at each doping and temperature. It can conduct under 5% as well along the second and along the third as it does at best, so the coefficient there is of little use."]}, "run_times": {"this_property": ["r²SCAN+SOC single point with band energies, 5 runs (24 atoms, 24 k-points): from 22 s (bands at 4 k-points) to 89 s (bands at 58 k-points) on 16 vCPUs (AMD EPYC), summing to 4.5 min.", "Gaussian-process model of a hybrid's correction to the bands, 3 runs: 1 to 2 s each on 4 vCPUs (Intel Xeon), summing to 4 s.", "HSE06+SOC single point with band energies, 5 runs (24 atoms, 12 k-points, bands at 6 k-points, light settings): 2.0 to 2.3 min each on 32 vCPUs (AMD EPYC), summing to 11 min.", "r²SCAN+SOC single point with band energies, 5 runs (24 atoms, 24 k-points): from 2.0 min (bands at 70 k-points) to 6.8 min (bands at 71 k-points) on 16 vCPUs (Intel Xeon), summing to 21 min.", "BoltzTraP2, band interpolation and Boltzmann transport, 3 runs (24 atoms, 12 bands): from 14 s (229 irreducible k-points) to 37 s (449 irreducible k-points) on 4 vCPUs (Intel Xeon), summing to 80 s.", "Together these used 13 vCPU-hours."]}}